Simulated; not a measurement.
{"formula": "PdSc3O6", "space_group": "R-3", "property": "orbital make-up of the electronic states", "method": {"name": "r²SCAN, with Löwdin's projections of the states", "program": "our DFT code", "known_error": "In our tests on 61 crystals, our DFT code and VASP agreed within 0.05 eV on a centre and 1 point on a share nine times in ten, but another choice of orbitals often changes a share by 10 to 60% of itself, and typically moves a centre by 0.1 eV, or by 0.3 for an early metal's d and 0.7 for a metal's p."}, "notes": ["Our DFT code projects the states on free atoms' orbitals, made orthogonal by Löwdin's method, and our own script averages over energy, so counts and shares are approximate.", "A shell's centre is the mean energy of the middle 80% of its filled states, over all its element's atoms, and its marks are the means around their 10% and 90% points. Its count includes its share of the bonds, so a formally empty shell has one too.", "What a shell has below the lowest energy that is counted, as in the 2s bands of N, O and F, is left out, so its count can be short.", "Energies are from the valence-band top, and states are counted down to −12 eV. A shell may have gaps between its marks, so its centre is a mean and needn't be a level. Weight in a distant band can pull a mark far out, and the centre too.", "The shares of the highest filled and the lowest empty state are means over any states that are degenerate with them. Those within 0.3 eV can differ, since a flatter band nearby can outweigh that state.", "The rest of the states lies in shells that aren't named, such as most elements' outer s, or in no orbital, as between the atoms. Most metals' empty p shells aren't projected on, so their neighbours' counts and shares take in part of that weight.", "The d shell of Sc is wide enough to take in part of the neighbours' states, so its weight in the filled states can be too high.", "The remaining notes are on the crystal's structure and ground state.", "r²SCAN can choose the wrong magnetic order, or give one to a crystal that really has none."], "caution": "The crystal's structure or ground state is in some doubt; see the notes after the results.", "values": {"filled_shells": {"Pd 4d": {"electrons_per_atom": 8.2, "centre_eV": -3.46, "lower_mark_eV": -6.5, "upper_mark_eV": -0.8}, "Sc 3d": {"electrons_per_atom": 1.2, "centre_eV": -3.83, "lower_mark_eV": -5.6, "upper_mark_eV": -2.0}, "O 2p": {"electrons_per_atom": 5.0, "centre_eV": -3.5, "lower_mark_eV": -5.6, "upper_mark_eV": -1.8}}, "shares_within_0.3_eV_of_the_valence_band_top_percent": {"O 2p": 46, "Pd 4d": 43, "Sc 3d": 6, "the rest": 5}, "shares_within_0.3_eV_of_the_conduction_band_bottom_percent": {"O 2p": 43, "Pd 4d": 41, "Sc 3d": 9, "the rest": 7}, "shares_of_the_highest_filled_state_percent": {"O 2p": 48, "Pd 4d": 42, "Sc 3d": 5, "the rest": 5}, "shares_of_the_lowest_empty_state_percent": {"Pd 4d": 45, "O 2p": 39, "Sc 3d": 9, "the rest": 7}}, "structure": {"cell": {"a": 8.926, "c": 10.375}, "sites": [["Pd", "3a", 0, 0, 0], ["Pd", "3b", 0, 0, 0.5], ["Sc", "18f", 0.0453, 0.2681, 0.2072], ["O", "18f", 0.0229, 0.2323, 0.4012], ["O", "18f", 0.0301, 0.1833, 0.8747]], "relaxed_in": "r²SCAN", "starting_structure": "a calculated one from the Alexandria database"}, "ground_state": {"method": "r²SCAN", "program": "our DFT code", "energy_above_hull_meV_per_atom": 71, "magnetic_order": "antiferromagnetic"}, "notes_on_the_results": {"notes": ["The remaining notes are on the crystal's structure and ground state.", "Without a U, the gap in r²SCAN of a compound with moments on an open d shell can be several times too narrow."]}, "run_times": {"this_property": ["Our DFT code, r²SCAN single point with density of states (40 atoms, 4×4×4 k-mesh, 8×8×8 k-mesh for the density of states, spin-polarised): 81 s on 16 vCPUs (AMD EPYC)."]}}